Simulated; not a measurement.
{"formula": "Fe5Co3", "space_group": "P4/mmm", "property": "Bader charges", "method": {"name": "r²SCAN, with Bader's analysis of the density", "program": "our DFT code", "known_error": "In our tests on over 100 crystals, our DFT code's and VASP's mean charges of an element differed by 0.01 e in the median, and by about 0.3 e at most, in perchlorates, where our DFT code's match a calculation with all the electrons."}, "notes": ["Sites are numbered by element in the order of the structure's list, and are given only where an element's atoms differ by 0.05 e or more.", "A Bader charge is not an oxidation state: in a salt it's usually smaller, and in an alloy it also counts how the atoms share the space.", "Our own script averages the atoms' charges, and gives any maximum of the density on a bond between two like atoms of a non-metal or metalloid to those atoms.", "Electrons between the atoms, as in an electride, count as an atom's unless the density has a maximum there.", "The remaining notes are on the crystal's structure and ground state.", "r²SCAN can give a metal moments that are too large, or that the real one lacks, and can choose the wrong order."], "structure": {"cell": {"a": 5.686, "c": 2.825}, "sites": [["Fe", "1a", 0, 0, 0], ["Fe", "4k", 0.2514, 0.2514, 0.5], ["Co", "1c", 0.5, 0.5, 0], ["Co", "2f", 0, 0.5, 0]], "relaxed_in": "r²SCAN", "starting_structure": "a calculated one from the Alexandria database"}, "values": {"mean_charges_e": {"Fe": 0.16, "Co": -0.26}, "charges_of_unlike_sites_e": {"Fe1": -0.03, "Fe2": 0.2}, "mean_basin_volumes_Å3": {"Fe": 11.1, "Co": 11.9}}, "ground_state": {"method": "r²SCAN", "program": "our DFT code", "energy_above_hull_meV_per_atom": 0, "magnetic_order": "ferromagnetic"}, "run_times": {"this_property": ["Our DFT code, r²SCAN single point with Bader charges (8 atoms, 864 k-points, spin-polarised): 90 s on 4 vCPUs (AMD EPYC)."]}}